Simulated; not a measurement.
{"series": "A radical breaks one of a surface atom's bonds (the surface: Ge(110), with one F on each top Ge atom; the site: 1; the bond: to *Ge (a back bond); the atom's end groups: F₂; the atom's bonds to the solid: 2; the atom that the radical attacks: the reacting one; the earlier steps: 1 × F₂)", "what_changes": "the etchant", "about": "These values are gathered from the members' own records, and the series may have further members that aren't given here. A pair of members is compared in the methods that have both. The methods disagree on it if two put it in opposite orders, each by more than any stated margin, and it's otherwise too close to tell if one is within that margin. Signs are counted likewise. A percentage is null where the mean size is within the margin. Agreement between methods doesn't show that they're right.", "quantities": [{"quantity": "the reaction energy, in eV", "methods_and_checks": [{"for": ["F"], "about": "Plane-wave PAW DFT on slabs in the DFT code, with no zero-point terms. A learned potential proposed the structures, r²SCAN+rVV10 converged them, and any other method is a single point on those. For five abstractions of H from silanes and germane by H or Br atoms in the gas, whose measured activation energies are 0.03 to 0.22 eV, r²SCAN+rVV10 and HSE06-D3(BJ) gave no barrier, and CCSD(T) on r²SCAN+rVV10's paths was 67% too low, so all missed our mark. The highest step of one atom's removal didn't predict the measured activation energies of eight whole etches of Si and SiO₂, and missed our mark. Three of those, all by halogens or their atoms, had a stage for which no path to a stable product was found, and the other five were off by 0.8 eV on average (about 80%). RPBE has no dispersion term, so can put a state that dispersion binds, as it does a large adsorbed molecule, far too high. The methods' agreement is therefore also counted without it. A value “on a cluster” is a hybrid's on the slab, corrected to the named method on a cluster that is cut from it, and so isn't independent of that hybrid's."}, {"for": ["H"], "about": "Plane-wave PAW DFT on slabs in the DFT code, with no zero-point terms. A learned potential proposed the structures, r²SCAN+rVV10 converged them, and any other method is a single point on those. For five abstractions of H from silanes and germane by H or Br atoms in the gas, whose measured activation energies are 0.03 to 0.22 eV, r²SCAN+rVV10 and HSE06-D3(BJ) gave no barrier, and CCSD(T) on r²SCAN+rVV10's paths was 67% too low, so all missed our mark. The highest step of one atom's removal didn't predict the measured activation energies of eight whole etches of Si and SiO₂, and missed our mark. Three of those, all by halogens or their atoms, had a stage for which no path to a stable product was found, and the other five were off by 0.8 eV on average (about 80%). RPBE has no dispersion term, so can put a state that dispersion binds, as it does a large adsorbed molecule, far too high. The methods' agreement is therefore also counted without it."}], "members": [{"member": "F", "note": "Its own record lists a doubt. A search for the etchant's first reaction there has a record of its own. Earlier steps pressed their atoms into a tight place, and the value includes the relief of any strain there. It's to the lowest product found. The path's own is -3.50 eV in r²SCAN+rVV10.", "r²SCAN+rVV10": -3.64, "HSE06-D3(BJ)": -3.49, "rev-vdW-DF2": -3.89, "RPBE": -3.69, "ωB97M-V on a cluster": -3.62}, {"member": "H", "note": "Its own record lists a doubt. A search for the etchant's first reaction there has a record of its own. Earlier steps pressed their atoms into a tight place, and the value includes the relief of any strain there.", "r²SCAN+rVV10": -1.95, "HSE06-D3(BJ)": -1.98, "rev-vdW-DF2": -2.26, "RPBE": -2.45}], "agreement": {"margin": 0.03, "all methods but RPBE and ωB97M-V on a cluster": {"on_each_member's_sign": {"agree": 2, "disagree": 0}, "on_each_pair's_order": {"agree": 1, "disagree": 0}}, "all methods": {"on_each_member's_sign": {"agree": 2, "disagree": 0}, "on_each_pair's_order": {"agree": 1, "disagree": 0}}, "HSE06-D3(BJ) against r²SCAN+rVV10": {"on_each_member's_sign": {"agree": 2, "disagree": 0}, "on_each_pair's_order": {"agree": 1, "disagree": 0}, "mean_difference": 0.06, "mean_absolute_difference_as_percent_of_the_mean_size": 3.2, "mean_absolute_difference_in_changes_between_members_as_percent_of_their_mean_size": 10.7}, "rev-vdW-DF2 against r²SCAN+rVV10": {"on_each_member's_sign": {"agree": 2, "disagree": 0}, "on_each_pair's_order": {"agree": 1, "disagree": 0}, "mean_difference": -0.28, "mean_absolute_difference_as_percent_of_the_mean_size": 10.0, "mean_absolute_difference_in_changes_between_members_as_percent_of_their_mean_size": 3.6}, "RPBE against r²SCAN+rVV10": {"on_each_member's_sign": {"agree": 2, "disagree": 0}, "on_each_pair's_order": {"agree": 1, "disagree": 0}, "mean_difference": -0.275, "mean_absolute_difference_as_percent_of_the_mean_size": 9.8, "mean_absolute_difference_in_changes_between_members_as_percent_of_their_mean_size": 26.6}}}]}